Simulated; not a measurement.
{"formula": "Sr2Au6Zn3", "space_group": "R-3c", "property": "Bader charges", "method": {"name": "r²SCAN, with Bader's analysis of the density", "program": "our DFT code", "known_error": "In our tests on over 100 crystals, our DFT code's and VASP's mean charges of an element differed by 0.01 e in the median, and by about 0.3 e at most, in perchlorates, where our DFT code's match a calculation with all the electrons."}, "notes": ["A Bader charge is not an oxidation state: in a salt it's usually smaller, and in an alloy it also counts how the atoms share the space.", "Our own script averages the atoms' charges, and gives any maximum of the density on a bond between two like atoms of a non-metal or metalloid to those atoms.", "Electrons between the atoms, as in an electride, count as an atom's unless the density has a maximum there.", "The values leave out spin–orbit coupling."], "values": {"mean_charges_e": {"Sr": 1.47, "Au": -0.7, "Zn": 0.41}, "mean_basin_volumes_Å3": {"Sr": 18.2, "Au": 24.7, "Zn": 13.6}}, "structure": {"cell": {"a": 8.449, "c": 21.863}, "sites": [["Sr", "12c", 0, 0, 0.092], ["Au", "36f", 0.0149, 0.3714, 0.3492], ["Zn", "18e", 0.188, 0, 0.25]], "relaxed_in": "r²SCAN", "starting_structure": "a calculated one from the Materials Project"}, "ground_state": {"method": "r²SCAN", "program": "our DFT code", "energy_above_hull_meV_per_atom": 0, "magnetic_order": "none"}, "run_times": {"this_property": ["Our DFT code, r²SCAN single point with Bader charges (22 atoms, 6×6×6 k-mesh): 29 s on 16 vCPUs (AMD EPYC)."]}}